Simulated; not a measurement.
{"formula": "SiC", "space_group": "P6_3mc", "property": "piezoelectric response", "method": {"name": "r²SCAN, from the Berry phases and stresses of strained cells, the Born charges and the vibrations at Γ, at 0 K", "program": "our DFT code", "known_error": "In our tests of r²SCAN on three crystals like wurtzite, d₃₃ was 2 to 20% from the measured one, and a soft crystal's coefficients, or those whose electrons' and atoms' parts largely cancel, can be much further off."}, "notes": ["The coefficients are the independent ones of one domain, in Voigt's notation, with x along a and y in the plane of a and b. e is for a held strain, and d for a free crystal.", "The remaining notes are on the crystal's structure and ground state.", "A crystal with this formula and space group has been made, but this one began from another, predicted structure, and needn't have the same arrangement of atoms.", "The gap in r²SCAN is typically 20 to 30% too narrow, by our tests."], "caution": "Some of these results are doubtful; see the notes after them.", "values": {"largest_longitudinal_e_C_per_m2": 0.12, "largest_longitudinal_d_pC_per_N": 0.2, "largest_shear_d_pC_per_N": 0.2, "size_of_hydrostatic_d_pC_per_N": 0.1, "largest_longitudinal_g_mV_m_per_N": 2.5, "largest_thickness_coupling_k2_percent": 0.0, "largest_shear_thickness_coupling_k2_percent": 0.0, "largest_clamped_film_e31f_C_per_m2": 0.05, "largest_harvesting_figure_GPa": 0.0, "e_C_per_m2": {"e15": 0.01, "e31": -0.04, "e33": 0.12}, "d_pC_per_N": {"d15": 0.1, "d31": -0.1, "d33": 0.2}, "elastic_constants_GPa": {"C11": 527, "C12": 110, "C13": 51.3, "C33": 576, "C44": 172}}, "measured": ["Measured: C11 502 GPa (hexagonal (4H, 6H), single crystal, one value given for both 4H and 6H).", "Measured: C12 95 GPa (hexagonal (4H, 6H), single crystal, one value given for both 4H and 6H).", "Measured: C13 56 GPa (hexagonal (4H, 6H), single crystal, one value given for both 4H and 6H).", "Measured: C13 52 GPa (4H, 300 K).", "Measured: C33 553 GPa (4H, 300 K).", "Measured: C44 169 GPa (hexagonal (4H, 6H), single crystal, one value given for both 4H and 6H).", "Measured: C44 163 GPa (4H, 300 K)."], "structure": {"cell": {"a": 3.078, "c": 10.076}, "sites": [["Si", "2a", 0, 0, 0], ["Si", "2b", "1/3", "2/3", 0.25], ["C", "2a", 0, 0, 0.1874], ["C", "2b", "1/3", "2/3", 0.4381]], "relaxed_in": "r²SCAN", "starting_structure": "a calculated one from the Alexandria database"}, "ground_state": {"method": "r²SCAN", "program": "our DFT code", "energy_above_hull_meV_per_atom": 0, "magnetic_order": "none"}, "notes_on_the_results": {"notes": ["The longitudinal e is largest in size along c, at +0.12 C/m². Of that, −0.90 comes from the electrons with the atoms held, and +1.02 from the atoms' shifts, which follow the vibration at 786 cm⁻¹ (70% C and 30% Si, by kinetic energy).", "A plate's most nearly longitudinal thickness vibration has a coupling k² of under 0.1%, however the plate is cut. A shear thickness vibration's k² is under 0.1% in any cut.", "In a film that its substrate holds in the plane, the transverse coefficient e₃₁,f, which is the charge on its faces for a stretch in the plane, is up to 0.05 C/m² in size, with the film's normal along c. The harvesting figure e₃₁,f²/ε is under 0.1 GPa.", "In size, the largest longitudinal d is 0.2 pC/N, along c. The largest voltage coefficient g of a plate with electrodes on its faces, which is d over the free crystal's permittivity, both along its normal, is 2.5 mV m/N, along c. The largest shear coefficient of any cut is 0.2 pC/N in size, with the field along any direction 38° from c, and the shear in a plane that contains the field. The hydrostatic coefficient, which is the polarisation that an equal pressure on all sides gives, is 0.1 pC/N in size. For a field along the polar axis, in whichever sense gives the larger result, the least of the three principal strain coefficients is −0.1 pC/N. That is no further from zero than its error of 0.8 pC/N, so its sign isn't settled.", "The electrons' and the atoms' parts largely cancel, so e and the figures that follow from it are rough.", "The remaining notes are on the crystal's structure and ground state.", "Another structure of this formula is level with the crystal within the error of its estimate. The estimate rests on a stored DFT result in VASP's r²SCAN, shifted by a fit to the scale of our DFT code's r²SCAN. Only the shift depends on a structure that a learned potential relaxed."]}, "run_times": {"this_property": ["Our DFT code, r²SCAN DFPT Γ-point phonons, permittivity and Born charges with their ground state (8 atoms, 192 k-points, 256-point k-mesh for the field's response in a reduced basis): 58 s on 16 vCPUs (AMD EPYC).", "Our DFT code, r²SCAN single point with Berry-phase polarisation, 5 runs (8 atoms, 192 k-points): 3 to 7 s each on 4 vCPUs (AMD EPYC), summing to 25 s.", "Together these used 17 vCPU-minutes."]}}